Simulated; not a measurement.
{"formula": "V3O(PO4)3", "space_group": "P2_1/m", "property": "orbital make-up of the electronic states", "method": {"name": "r²SCAN+U (U = 1 eV on V), with Löwdin's projections of the states", "program": "our DFT code", "known_error": "In our tests on eleven compounds of Cr to Ni, VASP's U, which acts on other orbitals than our DFT code's, gave the d states 1 to 9 points more of the valence edge, in one made the lowest empty state another band's, and moved the d states' centre up by up to 0.4 eV and the anion's p down by up to 0.6 in the five where those were compared, while another choice of orbitals often changes a share by 10 to 60% of itself."}, "notes": ["Our DFT code projects the states on free atoms' orbitals, made orthogonal by Löwdin's method, and our own script averages over energy, so counts and shares are approximate.", "A shell's centre is the mean energy of the middle 80% of its filled states, over all its element's atoms, and its marks are the means around their 10% and 90% points. Its count includes its share of the bonds, so a formally empty shell has one too.", "What a shell has below the lowest energy that is counted, as in the 2s bands of N, O and F, is left out, so its count can be short.", "Energies are from the valence-band top, and states are counted down to −12 eV. A shell may have gaps between its marks, so its centre is a mean and needn't be a level. Weight in a distant band can pull a mark far out, and the centre too.", "The U lowers the filled states of the shell that it acts on and raises the empty ones, so these figures depend on its size.", "The shares of the highest filled and the lowest empty state are means over any states that are degenerate with them. Those within 0.3 eV can differ, since a flatter band nearby can outweigh that state.", "The rest of the states lies in shells that aren't named, such as most elements' outer s, or in no orbital, as between the atoms. Most metals' empty p shells aren't projected on, so their neighbours' counts and shares take in part of that weight.", "The remaining notes are on the crystal's structure and ground state.", "In our tests on oxides, the gap in r²SCAN with a U missed measured ones by 0.5 eV on average, and was about as often too wide as too narrow.", "r²SCAN+U can choose the wrong magnetic order, or give one to a crystal that really has none."], "caution": "The crystal's structure or ground state is in some doubt; see the notes after the results.", "values": {"filled_shells": {"V 3d": {"electrons_per_atom": 3.0, "centre_eV": -3.57, "lower_mark_eV": -7.8, "upper_mark_eV": -0.2}, "P 3p": {"electrons_per_atom": 1.0, "centre_eV": -6.87, "lower_mark_eV": -8.2, "upper_mark_eV": -3.8}, "O 2p": {"electrons_per_atom": 5.0, "centre_eV": -4.61, "lower_mark_eV": -8.1, "upper_mark_eV": -2.3}}, "shares_within_0.3_eV_of_the_valence_band_top_percent": {"V 3d": 75, "O 2p": 22, "P 3p": 1, "the rest": 2}, "shares_within_0.3_eV_of_the_conduction_band_bottom_percent": {"V 3d": 74, "O 2p": 20, "P 3p": 1, "the rest": 4}, "shares_of_the_highest_filled_state_percent": {"V 3d": 79, "O 2p": 19, "the rest": 1}, "shares_of_the_lowest_empty_state_percent": {"V 3d": 76, "O 2p": 19, "P 3p": 3, "the rest": 2}, "other_spins_edge_below_the_valence_band_top_eV": 1.66, "other_spins_edge_above_the_conduction_band_bottom_eV": 0.81, "top_and_bottom_have_opposite_spins": false}, "structure": {"cell": {"a": 7.542, "b": 6.31, "c": 10.158, "beta": 98.84}, "sites": [["V", "2a", 0, 0, 0], ["V", "2e", 0.2112, 0.25, 0.5529], ["V", "2e", 0.6419, 0.25, 0.8143], ["P", "2e", 0.267, 0.25, 0.2282], ["P", "2e", 0.2979, 0.25, 0.8727], ["P", "2e", 0.7872, 0.25, 0.5236], ["O", "2e", 0.0881, 0.25, 0.1302], ["O", "2e", 0.2202, 0.25, 0.3739], ["O", "2e", 0.3414, 0.25, 0.7267], ["O", "2e", 0.496, 0.25, 0.9454], ["O", "2e", 0.6696, 0.25, 0.6314], ["O", "2e", 0.864, 0.25, 0.9083], ["O", "2e", 0.9896, 0.25, 0.5926], ["O", "4f", 0.1976, 0.0507, 0.9], ["O", "4f", 0.2459, 0.552, 0.5614], ["O", "4f", 0.3733, 0.0536, 0.2069]], "relaxed_in": "r²SCAN+U (U = 1 eV on V)", "starting_structure": "a calculated one from the Materials Project"}, "ground_state": {"method": "r²SCAN+U", "program": "our DFT code", "energy_above_hull_meV_per_atom": 48, "magnetic_order": "ferromagnetic", "kind_of_order_is_decided_in_this_method": false}, "notes_on_the_results": {"notes": ["The remaining notes are on the crystal's structure and ground state.", "The magnetic order is undecided, since the lowest states are too close to rank with confidence.", "The electrons with a U may settle in several states, and this is the lowest that a search found in this cell."]}, "run_times": {"this_property": ["Our DFT code, r²SCAN+U single point with density of states (38 atoms, 60 k-points, 432-point k-mesh for the density of states, spin-polarised): 4.6 min on 16 vCPUs (AMD EPYC)."]}}